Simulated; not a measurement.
{"series": "Au on In's site in ordered InGaZnO4, at each charge, as a scatterer of heat", "what_changes": "the charge", "about": "These values are gathered from the members' own records, and the series may have further members that aren't given here. A pair of members is compared in the methods that have both. The methods disagree on it if two put it in opposite orders, each by more than any stated margin, and it's otherwise too close to tell if one is within that margin. Signs are counted likewise. A percentage is null where the mean size is within the margin. Agreement between methods doesn't show that they're right.", "quantities": [{"quantity": "the thermal resistivity that 1e20 defects per cm³ add at 300 K, in m K/kW", "methods_and_checks": ["Each value is from VASP's force constants in that method, our T-matrix for one defect, and phono3py's Boltzmann equation, with our own sum over the three lowest branches. HSE06 and PBEsol take part of their force constants from r²SCAN, so the three aren't independent. Scattering by free carriers is left out, and for dopants that give them the measured added resistivity is typically four times r²SCAN's. For other impurities r²SCAN's is typically off by a factor of 1.6, either way. Both missed our pass mark of 1.5. Defects nearly always lower the conductivity, so the tally of signs says little here."], "members": [{"member": "a charge of +2", "r²SCAN": 7.44, "HSE06": 7.87, "PBEsol": 8.12}, {"member": "a charge of 0", "r²SCAN": 6.88, "HSE06": 6.27, "PBEsol": 7.21}], "agreement": {"all methods": {"on_each_member's_sign": {"agree": 2, "disagree": 0}, "on_each_pair's_order": {"agree": 1, "disagree": 0}}, "HSE06 against r²SCAN": {"on_each_member's_sign": {"agree": 2, "disagree": 0}, "on_each_pair's_order": {"agree": 1, "disagree": 0}, "mean_difference": -0.09, "mean_absolute_difference_as_percent_of_the_mean_size": 7.3, "mean_absolute_difference_in_changes_between_members_as_percent_of_their_mean_size": 185.7}, "PBEsol against r²SCAN": {"on_each_member's_sign": {"agree": 2, "disagree": 0}, "on_each_pair's_order": {"agree": 1, "disagree": 0}, "mean_difference": 0.505, "mean_absolute_difference_as_percent_of_the_mean_size": 7.1, "mean_absolute_difference_in_changes_between_members_as_percent_of_their_mean_size": 62.5}}}, {"quantity": "the fall in the conductivity, as a mean over directions, at 300 K with 1e20 defects per cm³, in per cent", "methods_and_checks": ["Each value is from VASP's force constants in that method, our T-matrix for one defect, and phono3py's Boltzmann equation, with our own sum over the three lowest branches. HSE06 and PBEsol take part of their force constants from r²SCAN, so the three aren't independent. Scattering by free carriers is left out, and for dopants that give them the measured added resistivity is typically four times r²SCAN's. For other impurities r²SCAN's is typically off by a factor of 1.6, either way. Both missed our pass mark of 1.5. Defects nearly always lower the conductivity, so the tally of signs says little here."], "members": [{"member": "a charge of +2", "r²SCAN": 15.5, "HSE06": 16.7, "PBEsol": 15.9}, {"member": "a charge of 0", "r²SCAN": 14.5, "HSE06": 13.8, "PBEsol": 14.4}], "agreement": {"margin": 1.0, "all methods": {"on_each_member's_sign": {"agree": 2, "disagree": 0}, "on_each_pair's_order": {"agree": 0, "disagree": 0, "too_close_to_tell": 1}}, "HSE06 against r²SCAN": {"on_each_member's_sign": {"agree": 2, "disagree": 0}, "on_each_pair's_order": {"agree": 0, "disagree": 0, "too_close_to_tell": 1}, "mean_difference": 0.25, "mean_absolute_difference_as_percent_of_the_mean_size": 6.3, "mean_absolute_difference_in_changes_between_members_as_percent_of_their_mean_size": null}, "PBEsol against r²SCAN": {"on_each_member's_sign": {"agree": 2, "disagree": 0}, "on_each_pair's_order": {"agree": 0, "disagree": 0, "too_close_to_tell": 1}, "mean_difference": 0.15, "mean_absolute_difference_as_percent_of_the_mean_size": 1.7, "mean_absolute_difference_in_changes_between_members_as_percent_of_their_mean_size": null}}}, {"quantity": "the guest's mean stiffness against being moved alone, as a change in per cent from that of the atom that it replaces", "methods_and_checks": ["Each value is from VASP's force constants in that method, our T-matrix for one defect, and phono3py's Boltzmann equation, with our own sum over the three lowest branches. HSE06 and PBEsol take part of their force constants from r²SCAN, so the three aren't independent. Scattering by free carriers is left out, and for dopants that give them the measured added resistivity is typically four times r²SCAN's. For other impurities r²SCAN's is typically off by a factor of 1.6, either way. Both missed our pass mark of 1.5."], "members": [{"member": "a charge of +2", "r²SCAN": 156.0, "HSE06": 184.0, "PBEsol": 167.0}, {"member": "a charge of 0", "r²SCAN": 61.0, "HSE06": 73.0, "PBEsol": 70.0}], "agreement": {"margin": 2.0, "all methods": {"on_each_member's_sign": {"agree": 2, "disagree": 0}, "on_each_pair's_order": {"agree": 1, "disagree": 0}}, "HSE06 against r²SCAN": {"on_each_member's_sign": {"agree": 2, "disagree": 0}, "on_each_pair's_order": {"agree": 1, "disagree": 0}, "mean_difference": 20.0, "mean_absolute_difference_as_percent_of_the_mean_size": 18.4, "mean_absolute_difference_in_changes_between_members_as_percent_of_their_mean_size": 16.8}, "PBEsol against r²SCAN": {"on_each_member's_sign": {"agree": 2, "disagree": 0}, "on_each_pair's_order": {"agree": 1, "disagree": 0}, "mean_difference": 10.0, "mean_absolute_difference_as_percent_of_the_mean_size": 9.2, "mean_absolute_difference_in_changes_between_members_as_percent_of_their_mean_size": 2.1}}}]}